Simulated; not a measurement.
{"formula": "NaMn(CO3)2", "space_group": "P-1", "property": "band gap", "method": {"name": "HSE06, without phonons or spin–orbit coupling", "program": "dft", "known_error": "In our tests on 44 magnetic insulators of 3d metals, HSE06 missed the measured gap, mostly an edge of absorption, by 0.7 eV on average, and was usually too wide."}, "notes": ["Whether the gap is direct is judged in the zone of the magnetic cell, which is twice as large as the crystal's primitive cell and folds its bands.", "Excitations within a partly filled d shell can absorb light far below this gap.", "The remaining notes are on the crystal's structure and ground state.", "r²SCAN+U can choose the wrong magnetic order, or give one to a crystal that really has none.", "With a U, an order of the d orbitals can distort a crystal far more than it really does."], "values": {"band_gap_eV": 2.99, "gap_type": "indirect", "least_direct_gap_eV": 3.05, "sizes_of_the_largest_moments_within_atomic_spheres_μB": {"Mn": 3.4}}, "structure": {"cell": {"a": 4.626, "b": 4.785, "c": 5.907, "alpha": 91.29, "beta": 111.52, "gamma": 118.04}, "sites": [["Na", "1a", 0, 0, 0], ["Mn", "1g", 0, 0.5, 0.5], ["C", "2i", 0.4832, 0.2517, 0.7162], ["O", "2i", 0.2229, 0.2888, 0.7173], ["O", "2i", 0.2378, 0.4969, 0.2889], ["O", "2i", 0.4672, 0.9837, 0.7324]], "relaxed_in": "r²SCAN+U (U = 1.7 eV on Mn)", "starting_structure": "a calculated one from the Alexandria database"}, "ground_state": {"method": "r²SCAN+U", "program": "dft", "energy_above_hull_meV_per_atom": 0, "band_gap_eV": 1.53, "magnetic_order": "antiferromagnetic"}, "notes_on_the_results": {"notes": ["The remaining notes are on the crystal's structure and ground state.", "The crystal's relaxation began in space group R-3 with 10 atoms in the primitive cell, and didn't keep that symmetry."]}, "run_times": {"this_property": ["HSE06 single point with band energies (20 atoms, 45 k-points, bands at 10 k-points, spin-polarised): 74 s on 16 vCPUs (Intel Xeon)."]}}